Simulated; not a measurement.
{"formula": "InGaN2", "space_group": "Pmc2_1", "property": "thermal expansion", "method": {"name": "the quasi-harmonic approximation to first order (Grüneisen's relation), by finite displacements in r²SCAN", "program": "The DFT code for the forces and stresses, with our own scripts for the phonons and their sums", "known_error": "In our test of r²SCAN on 31 insulators without moments, mostly simple and all bonded in three dimensions, the mean coefficient near 300 K was typically 9% from the measured one, and nine in ten were within 20%, while the seven whose axes were compared, all uniaxial, were typically 1 × 10⁻⁶/K off along an axis and 4 at worst, which a crystal that expands more may exceed."}, "notes": ["The phonons are frozen waves at 3 special wavevectors, in supercells of up to 32 atoms, with the crystal pulled and pushed by up to 0.8%.", "The modes and the stiffness are kept as at 0 K, so above 300 K a real crystal's coefficient usually rises further than these do.", "The full quasi-harmonic approximation, which lets the crystal soften as it swells and here, as a simplification, takes each frequency as a straight line in the strain, tends to overshoot in insulators.", "The listed modes are at the volume of 0 K, and their Grüneisen parameters are for pressure from all sides. A single mode's is less sure than a group's, above all at a low frequency.", "Left out are defects, melting and other changes of phase, and any anharmonicity beyond the modes' shift with strain.", "A mean coefficient is over the directions, and at one temperature unless a range is named. The bulk moduli are Reuss's bound. Those at 0 and 300 K are the static lattice's at those temperatures' volumes, so they have only the softening that comes from swelling. The modes are grouped by frequency, and their Grüneisen parameters are weighted by heat capacity. Those, the thermal pressures and any compliances are at the volume of 0 K with zero-point motion, and the mean coefficient is the thermal pressure over three times the modulus there.", "Wavevectors q are in the reciprocal axes of the conventional cell."], "structure": {"cell": {"a": 3.344, "b": 5.855, "c": 5.452}, "sites": [["In", "2a", 0, 0.1736, 0], ["Ga", "2b", 0.5, 0.3394, 0.499], ["N", "2a", 0, 0.1838, 0.6014], ["N", "2b", 0.5, 0.3573, 0.1423]], "relaxed_in": "r²SCAN", "starting_structure": "an ordered model of a disordered alloy, made by putting other elements into a structure from the Materials Project or the Crystallography Open Database and relaxing it with the learned potential PET-OMat"}, "values": {"mean_linear_expansion_at_300_K_1e-6_per_K": 4.1, "expansion_by_axis_at_300_K_1e-6_per_K": {"a": 4.7, "b": 4.3, "c": 3.3}, "thermal_pressure_by_axis_at_300_K_MPa_per_K": {"a": 2.0, "b": 2.1, "c": 1.8}, "compliances_at_0_K_per_TPa": {"S11": 4.66, "S22": 4.59, "S33": 3.92, "S12": -1.57, "S13": -0.86, "S23": -1.04}, "mean_linear_expansion_by_temperature_1e-6_per_K": {"100 K": 0.8, "200 K": 2.7, "300 K": 4.1, "400 K": 4.9, "500 K": 5.3, "700 K": 5.8, "1000 K": 6.0, "1300 K": 6.2}, "mean_linear_expansion_from_300_to_1000_K_1e-6_per_K": 5.5, "fully_quasi_harmonic_expansion_at_300_K_1e-6_per_K": 4.2, "mean_gruneisen_parameter_at_300_K": 0.86, "mean_frequency_by_half_of_the_modes_cm-1": {"lower": 172, "upper": 569}, "gruneisen_parameter_by_half_of_the_modes": {"lower": 0.5, "upper": 1.5}, "part_of_mean_expansion_by_half_of_the_modes_1e-6_per_K": {"lower": 1.5, "upper": 2.6}, "thermal_pressure_at_300_K_MPa_per_K": 2.0, "zero_point_swelling_percent_of_volume": 0.65, "volume_at_300_K_Å3_per_atom": 13.45, "density_at_300_K_g_per_cm3": 6.56, "static_bulk_modulus_GPa": 165, "bulk_modulus_at_0_K_GPa": 161, "bulk_modulus_at_300_K_GPa": 160, "heat_capacity_at_constant_pressure_at_300_K_J_per_K_mol_atoms": 18.7, "specific_heat_at_300_K_J_per_g_K": 0.352, "calculated_wavevectors": [{"at": "q = (0, 1/4, 1/4)", "percent_of_zone": 25.0, "modes_as_cm-1_and_gruneisen_parameter": [[64, -0.5], [75, 0.2], [97, -0.4], [109, 0.1], [128, 1.0], [134, 0.3], [134, -0.2], [149, 0.0], [180, 0.71], [236, 0.99], [263, 1.21], [274, 1.15], [484, 1.88], [495, 1.97], [499, 1.47], [513, 1.5], [520, 1.25], [538, 1.37], [544, 1.5], [582, 1.43], [609, 1.34], [631, 1.27], [660, 1.36], [676, 1.31]]}, {"at": "q = (1/4, 1/4, 1/4)", "percent_of_zone": 50.0, "modes_as_cm-1_and_gruneisen_parameter": [[91, -0.1], [93, -0.1], [117, -0.1], [129, 0.1], [144, 0.5], [159, 0.6], [181, 0.66], [189, 0.69], [207, 1.01], [235, 1.17], [259, 1.14], [270, 1.14], [495, 1.45], [507, 1.65], [516, 1.57], [527, 1.55], [547, 1.64], [557, 1.52], [577, 1.34], [585, 1.39], [609, 1.3], [622, 1.3], [649, 1.36], [657, 1.35]]}, {"at": "q = (1/2, 1/4, 1/4)", "percent_of_zone": 25.0, "modes_as_cm-1_and_gruneisen_parameter": [[101, -0.1], [120, 0.3], [140, 0.0], [141, 0.5], [150, 0.5], [152, 0.1], [179, 0.38], [194, 0.57], [259, 0.93], [266, 1.27], [270, 1.25], [276, 1.11], [495, 1.47], [524, 1.44], [539, 1.52], [539, 1.62], [550, 1.6], [555, 1.52], [572, 1.57], [599, 1.44], [610, 1.2], [626, 1.16], [630, 1.45], [640, 1.44]]}]}, "ground_state": {"method": "r²SCAN", "program": "dft", "energy_above_hull_meV_per_atom": 33, "magnetic_order": "none"}, "notes_on_the_results": {"notes": ["As a check, a set that samples the zone more coarsely (2 special wavevectors, in supercells of up to 32 atoms) gives a mean coefficient of 4.3 × 10⁻⁶/K and a mean Grüneisen parameter of 0.90. Along an axis the two sets' coefficients differ by up to 0.3 × 10⁻⁶/K. Both sets were chosen by the learned potentials PET-OMAD and PET-MAD, which give 4.7 and 4.3 × 10⁻⁶/K for the mean coefficient, on structures that the potentials relaxed and DFT didn't.", "In the coarser set of wavevectors, the Grüneisen parameters of the groups of modes differ by up to 0.08, and their mean frequencies by up to 1%.", "Modes with a negative Grüneisen parameter cancel 3% of what the rest adds to the mean coefficient. In the coarser set that share is 1%.", "In DFT the crystal has no imaginary mode at the wavevectors that were calculated for these numbers, near the volume that zero-point motion gives it. It is stable throughout the zone in the learned potentials PET-OMAD, PET-MAD and PET-OMat, on structures that the potentials relaxed and DFT didn't.", "A separate calculation of its harmonic spectrum, by frozen waves, found no imaginary mode at its own wavevectors.", "The remaining notes are on the crystal's structure and ground state.", "At its size, the gap in r²SCAN is typically 20 to 40% too narrow, by our tests, and can be under half the real one."]}, "run_times": {"this_property": ["The learned potential PET-OMAD, relaxation, and quasi-harmonic phonons in supercells (8-atom unit cell): 2.6 min on 4 vCPUs (AMD EPYC).", "The learned potential PET-MAD, relaxation, and quasi-harmonic phonons in supercells (8-atom unit cell): 2.1 min on 4 vCPUs (AMD EPYC).", "The learned potential PET-OMat, relaxation, and quasi-harmonic phonons in supercells (8-atom unit cell): 83 s on 4 vCPUs (Intel Xeon).", "r²SCAN single point, 30 runs (8 atoms, 450 k-points): 10 to 22 s each on 4 vCPUs (AMD EPYC), summing to 8.2 min.", "r²SCAN single point, 384 runs (32 atoms): from 27 s (120 k-points) to 96 s (144 k-points) on 16 vCPUs (AMD EPYC), summing to 5.1 h.", "Together these used 83 vCPU-hours."]}}